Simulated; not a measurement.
{"formula": "Cd2GeS4", "space_group": "I-42m", "property": "spin–orbit splittings at the band edges", "method": {"name": "r²SCAN with spin–orbit coupling", "program": "dft", "known_error": "In our tests on 11 semiconductors with no atom heavier than tellurium, r²SCAN's split-off energies were typically 5% under the measured ones (in Carrier and Wei, arXiv:cond-mat/0403409), while its gaps are usually too narrow, and its spin splittings have had only one test against measurement (Sakano et al., arXiv:1205.3005)."}, "notes": ["The bands, and so the gap, were made self-consistent with spin–orbit coupling, with no atom moved.", "Coordinates of k are in the reciprocal axes of the conventional cell.", "The remaining notes are on the crystal's structure and ground state.", "The gap in r²SCAN+rVV10 is typically 20 to 30% too narrow, by our tests."], "structure": {"cell": {"a": 5.934, "c": 9.846}, "sites": [["Cd", "4d", 0, 0.5, 0.25], ["Ge", "2a", 0, 0, 0], ["S", "8i", 0.2329, 0.2329, 0.1065]], "relaxed_in": "r²SCAN+rVV10", "starting_structure": "a calculated one, made by putting other elements into a structure from the Materials Project or the Crystallography Open Database and relaxing it with the learned potential PET-OMat"}, "values": {"r²SCAN_gap_without_the_coupling_eV": 2.48, "r²SCAN_gap_with_the_coupling_eV": 2.48, "valence_top_at": "zone-boundary point k = (0.5, 0.5, 0)", "conduction_bottom_at": "Γ", "valence_spin_splitting_meV": 0, "valence_spin_splitting_coefficient_α_eV_Å": 0.08, "conduction_spin_splitting_meV": 0, "conduction_spin_splitting_coefficient_α_eV_Å": "under 0.05"}, "ground_state": {"method": "r²SCAN+rVV10", "program": "dft", "energy_above_hull_meV_per_atom": 6, "magnetic_order": "none"}, "notes_on_the_results": {"notes": ["Without the coupling, neither edge is a threefold level that lies clear of the other bands, so no split-off energy is given.", "Spins at the valence edge: the band's two branches lie within 1 meV of each other. Near the zone-boundary point k = (0.5, 0.5, 0) they part by 2αk, with a linear coefficient α of 0.08 eV Å along [1 1 0], under 0.05 along [1 −1 0], and next to nothing at right angles to both. The spins mix Rashba's pattern with Dresselhaus's. Their component along any one axis makes up at most 86% of their squared length, with each direction of k weighted by its splitting squared. The points that are equivalent to it, or nearly, have other axes, and over them all the share is 50%. Rashba's pattern makes up 15% of the spins' squared length, with the same weights.", "Spins at the conduction edge: the band's two branches lie within 1 meV of each other. Near Γ they have no splitting that is linear in k, or one with a coefficient under 0.05 eV Å. The fit gives about 0.007, which is too small to be resolved here."]}, "run_times": {"this_property": ["r²SCAN single point, 2 runs (7 atoms): 7 s (75 k-points) and 13 s (245 k-points) on 4 vCPUs (Intel Xeon).", "r²SCAN single point with band energies, 2 runs (7 atoms, 75 k-points): 6 s (bands at 60 k-points) and 11 s (bands at 14 k-points) on 4 vCPUs.", "r²SCAN+SOC single point with band energies (7 atoms, 75 k-points, with a search for the band edges over many further k-points): 16 s on 16 vCPUs (AMD EPYC).", "Together these used 6.7 vCPU-minutes."]}}